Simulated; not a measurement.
{"formula": "InIrO4", "space_group": "I4_1md", "property": "magnetic ground state among collinear orders", "method": {"name": "r²SCAN", "program": "The DFT code, and the DFT code for spin–orbit coupling, in r²SCAN's locally collinear form", "known_error": "On oxides and halides that come out as metals without a U in our tests, it told rightly whether a magnet has a net moment or is an antiferromagnet in 25 of 44, and gave moments to 32 of 38 that have no magnetic order. Its competing phases and elements may have used one too. Put on one zero, their energies agreed within 0.13 meV per atom in nine of ten, but about one magnetic run in fifty ended in another state."}, "notes": ["The moments are spins alone, and a site's is that within a sphere whose radius is about 0.4 of its atom's shortest bond. That holds only a third to three quarters of a 4d or 5d ion's spin.", "A label such as O1 counts that element's sites, in the structure's order.", "The values with spin–orbit coupling rest on a further run, with no atom moved and the spins started along c. All the others leave it out.", "Without a U, r²SCAN can turn an insulating oxide or halide with moments into a metal.", "The magnetic orders were compared without spin–orbit coupling, which is strong on Ir, and can change which is lowest.", "r²SCAN can give a metal moments that are too large, or that the real one lacks, and can choose the wrong order."], "caution": "Some of these results are doubtful; see the notes after them.", "structure": {"cell": {"a": 6.583, "c": 6.524}, "sites": [["In", "4a", 0, 0, 0], ["Ir", "4a", 0, 0, 0.4911], ["O", "8b", 0, 0.1869, 0.2666], ["O", "8b", 0, 0.1999, 0.7312]], "relaxed_in": "r²SCAN", "starting_structure": "a calculated one from the Alexandria database"}, "values": {"magnetic_order": "antiferromagnetic", "kind_of_order_is_decided_in_this_method": true, "net_moment_μB_per_formula_unit": 0.0, "site_moments_μB": {"Ir": [0.6, -0.6], "O1": [0.13, -0.13]}, "with_spin_orbit": {"sizes_of_spin_moments_μB": {"Ir": 0.54}}, "without_it_on_the_same_k_points": {"sizes_of_spin_moments_μB": {"Ir": 0.61}}, "list_of_orders": [{"order": "the ground state's order (spins opposed in all of the Ir–Ir pairs at 3.67 Å, none at 5.67 Å and none at 6.57 Å)", "energy_meV_per_magnetic_atom": -65}, {"order": "spins opposed in 3/4 of the Ir–Ir pairs at 3.67 Å, half at 5.67 Å and half at 6.57 Å", "energy_meV_per_magnetic_atom": -38}, {"order": "spins opposed in 3/4 of the Ir–Ir pairs at 3.67 Å, half at 5.67 Å and none at 6.57 Å (0.2 to 0.6 μB on Ir)", "energy_meV_per_magnetic_atom": -35}, {"order": "spins opposed in half of the Ir–Ir pairs at 3.67 Å, half at 5.67 Å and all at 6.57 Å", "energy_meV_per_magnetic_atom": -10.8}, {"order": "no moments", "energy_meV_per_magnetic_atom": 0}]}, "ground_state": {"method": "r²SCAN", "program": "The DFT code, and the DFT code for spin–orbit coupling, in r²SCAN's locally collinear form", "energy_above_hull_meV_per_atom": 65}, "notes_on_the_results": {"notes": ["By their coarse meshes of k-points, the list's energies can be several meV off.", "Another structure of this formula, one from OQMD in space group P2_1/c, lies 40 meV per atom below the crystal.", "Spins are opposed in all of the Ir–Ir pairs at 3.67 Å. The spins form alternating (110) layers, 2.3 Å apart.", "This is the lowest state found from nine collinear starts. The list's distances and energies, per Ir, are from rougher runs with fewer k-points, on the structure relaxed from parallel spins. With the two compared states relaxed and with the full k-points, this state lies 70 meV per Ir below the state without moments. The list leaves out further states, from −10.3 up.", "Spin–orbit coupling takes the ground state's density of states at the Fermi level from 0.06 to 0.08 per eV per atom. The states vary steeply with energy near the Fermi level, so their average can be far from the density at that level itself.", "By the formula's charges, its Ir has four 5d electrons, and in an octahedron spin–orbit coupling usually leaves such an ion with no moment (J = 0). So the real crystal may well have no moments on Ir, and no order of them. In our tests K₂OsBr₆ and Ba₂YIrO₆ kept their moments even with the coupling, though both are really non-magnetic (Warzanowski et al., doi:10.1103/PhysRevB.108.125120, 2023; and Hammerath et al., arXiv:1707.06027, 2017).", "With spin–orbit coupling, Ir's spin density can point many ways within each atom, and r²SCAN has no unique form for that. The run with it takes the locally collinear form, which follows the spin's direction at each point. The gap and Ir's spin can depend strongly on that choice, and on the code. The projected form, which is the DFT code's default and takes only the spin along one axis, tends to give narrower gaps, and the multicollinear form wider ones. None is known to be the most accurate.", "The integral of the spin density's size, whatever its direction, is 1.21 μB per formula unit with the coupling and 1.34 without it."]}}